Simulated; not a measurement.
{"material": "monolayer MoSSe (Se side down) on PdBi₂", "family": "contacts to monolayer semiconductors", "design": {"channel": "Se-down-MoSSe", "contact": "PdBi2", "face": null}, "system": "monolayer MoSSe (Se side down) on PdBi₂", "channel": "MoSSe (Se side down)", "contact": "PdBi₂", "contact_structure": "β", "contact_face": "(001)", "method": "One unstrained sheet on a slab of the contact, relaxed in r²SCAN+rVV10 by our DFT code, with 0.1 eV of Gaussian smearing, from a structure that the learned potential PET-MAD had chosen and relaxed. The free sheet's HSE06 band edges, with spin–orbit shifts from r²SCAN in VASP, are placed by the electrostatic potential at the sheet's innermost atoms. The values are the cells' weighted mean.", "check_against_measurements": {"summary": "Against published spectra of 18 monolayers on clean conductors (such as those of Bruix et al.), hole barriers were 0.20 eV off (root mean square, and 0.64 at worst), and the change from one channel to another 0.13 eV off, while three monolayer transistors' electron barriers (Xing et al. and Liu et al.) were 0.16 to 0.63 eV under the calculated ones. The change from one contact to another is much less sure: in those spectra it was 0.23 eV off, no better than predicting no change (0.20), and in devices, mostly of thicker flakes that were calculated as one sheet, it was 0.34 eV off against 0.42, a gain that rests on one laboratory's series, with only 5 of 14 large calculated changes measured at half their size or more. One more measured contact gave no result, as its relaxation didn't settle. A later comparison, with one spectrum each of MoSSe, WSSe, PtTe₂, phosphorene, arsenene and PbI₂ (such as that of Sakano et al.), was worse: their hole barriers were 0.38 eV off (0.73 for phosphorene), and a change of channel 0.41 eV, against 0.73 for predicting none. Beyond those, only the dichalcogenides of Mo and W, PtSe₂, InSe and GaSe were compared. The other properties, the metallic compounds and most of the other contacts weren't.", "properties": {"electron barrier": {"bar": "missed, with an error of 0.23 eV in a change of contact in spectra, against 0.20 for predicting no change, though it met the bar in devices and, over all the spectra, for a change of channel", "least_change_taken_as_resolved": "0.45 eV"}, "hole barrier": {"bar": "missed, with an error of 0.23 eV in a change of contact in spectra, against 0.20 for predicting no change, though it met the bar in devices and, over all the spectra, for a change of channel", "least_change_taken_as_resolved": "0.45 eV"}}, "failed": {"a barrier's change between two contacts, against spectra": "an error in a change of 0.23 eV, against a bar of 0.40 and 0.20 for predicting no change, though it beat that against devices"}}, "limits": "This is an ideal, clean and static contact to an undoped sheet, unlike a metal that is evaporated straight onto one. The free sheet's edges are moved rigidly, which leaves out the contact's screening of the gap and the mixing of their states. Barriers read from transistors can be far lower. Only pure Fe, Co and Ni have spin, and no charge density wave is looked for, though a contact's free top layer can relax into one. The sheet can shift one thin slab's work function by up to about 0.3 eV.", "notes": ["its edges are moved with the potential at its middle, so once carriers enter a band that lies on one side, the barriers can be off by about 0.3 eV"], "definitions": "The electron barrier is the sheet's conduction edge less the Fermi level, and the hole barrier the Fermi level less its valence edge. The spacing is between the two facing planes of atoms. The work of separation parts the two without letting either relax.", "free_sheet": {"structure": "Janus 2H", "lattice_A": [3.237, 3.237], "ionisation_energy_eV": 5.588, "electron_affinity_eV": 3.641}, "values": {"electron_barrier_eV": 0.494, "hole_barrier_eV": 1.454, "work_function_of_slab_underside_eV": 3.813, "vacuum_level_change_on_adding_sheet_eV": 1.068, "rigid_work_of_separation_J_per_m2": 0.346, "spacing_between_outer_planes_A": 3.55}, "cells": [{"contact_thickness": "2 layers", "contact_strains": [0.0199, -0.0186], "area_A2": 136.09, "weight": 1, "values": {"electron_barrier_eV": 0.494, "hole_barrier_eV": 1.454, "work_function_of_slab_underside_eV": 3.813, "vacuum_level_change_on_adding_sheet_eV": 1.068, "rigid_work_of_separation_J_per_m2": 0.346, "spacing_between_outer_planes_A": 3.55}, "largest_force_eV_per_A": 0.011, "structure_from_learned_potential": {"cell_A": [[-9.71, 0.0, 0.0], [4.855, -14.015, 0.0], [0.0, 0.0, 31.01]], "symbols": ["Mo", "S", "Se", "Mo", "S", "Se", "Mo", "S", "Se", "Mo", "S", "Se", "Mo", "S", "Se", "Mo", "S", "Se", "Mo", "S", "Se", "Mo", "S", "Se", "Mo", "S", "Se", "Mo", "S", "Se", "Mo", "S", "Se", "Mo", "S", "Se", "Mo", "S", "Se", "Mo", "S", "Se", "Mo", "S", "Se", "Bi", "Bi", "Bi", "Bi", "Bi", "Bi", "Bi", "Bi", "Bi", "Bi", "Bi", "Bi", "Pd", "Pd", "Pd", "Pd", "Pd", "Pd", "Pd", "Pd", "Pd", "Pd", "Pd", "Pd", "Bi", "Bi", "Bi", "Bi", "Bi", "Bi", "Bi", "Bi", "Bi", "Bi", "Bi", "Bi", "Bi", "Bi", "Bi", "Bi", "Bi", "Bi", "Bi", "Bi", "Bi", "Bi", "Bi", "Bi", "Pd", "Pd", "Pd", "Pd", "Pd", "Pd", "Pd", "Pd", "Pd", "Pd", "Pd", "Pd", "Bi", "Bi", "Bi", "Bi", "Bi", "Bi", "Bi", "Bi", "Bi", "Bi", "Bi", "Bi"], "positions_A": [[-7.345, -16.638, 22.476], [-7.346, -14.77, 24.004], [-7.343, -14.77, 20.788], [-8.964, -13.838, 22.472], [-8.964, -11.969, 24.002], [-8.968, -11.968, 20.79], [-10.584, -11.035, 22.475], [-10.581, -9.168, 24.006], [-10.59, -9.164, 20.793], [-12.201, -8.231, 22.482], [-12.202, -6.361, 24.01], [-12.201, -6.357, 20.803], [-4.11, -16.645, 22.477], [-4.112, -14.774, 24.006], [-4.103, -14.778, 20.796], [-5.727, -13.838, 22.473], [-5.731, -11.97, 24.002], [-5.72, -11.969, 20.792], [-7.346, -11.035, 22.468], [-7.347, -9.169, 24.0], [-7.343, -9.167, 20.786], [-8.965, -8.234, 22.471], [-8.964, -6.368, 24.005], [-8.967, -6.365, 20.792], [-10.58, -5.427, 22.479], [-10.584, -3.559, 24.009], [-10.582, -3.56, 20.796], [-0.872, -16.643, 22.478], [-0.871, -14.773, 24.007], [-0.873, -14.777, 20.796], [-2.49, -13.842, 22.477], [-2.492, -11.971, 24.007], [-2.49, -11.974, 20.795], [-4.108, -11.035, 22.476], [-4.112, -9.167, 24.007], [-4.1, -9.164, 20.795], [-5.727, -8.234, 22.473], [-5.73, -6.368, 24.007], [-5.722, -6.364, 20.794], [-7.346, -5.436, 22.474], [-7.347, -3.565, 24.006], [-7.344, -3.567, 20.796], [-4.112, -5.426, 22.48], [-4.11, -3.558, 24.009], [-4.107, -3.558, 20.797], [-7.255, -2.336, 17.278], [0.027, -14.007, 17.167], [-4.836, -4.672, 17.198], [-2.41, -2.327, 17.089], [0.016, 0.012, 17.169], [-4.856, -9.338, 17.15], [-2.411, -7.02, 17.254], [0.023, -4.676, 17.168], [-2.412, -11.676, 17.052], [0.024, -9.355, 17.17], [2.436, -7.015, 17.093], [2.446, -11.673, 17.276], [-7.229, -4.572, 15.466], [-4.992, -2.347, 15.466], [-4.679, -6.986, 15.45], [-2.418, -4.776, 15.466], [0.203, -2.332, 15.466], [-5.021, -11.679, 15.438], [-2.396, -9.24, 15.433], [-0.14, -7.025, 15.448], [-7.253, -0.119, 15.454], [0.21, -11.681, 15.436], [2.432, -9.453, 15.433], [-2.394, 0.113, 15.449], [-7.256, -2.342, 13.614], [0.022, -14.021, 13.717], [-4.831, -4.664, 13.707], [-2.407, -2.333, 13.803], [0.025, -0.003, 13.716], [-4.844, -9.332, 13.714], [-2.41, -6.999, 13.613], [0.022, -4.667, 13.734], [-2.412, -11.682, 13.787], [0.018, -9.348, 13.695], [2.44, -6.998, 13.788], [2.448, -11.682, 13.587], [-2.428, -14.015, 10.486], [0.0, -11.679, 10.486], [-4.855, -2.336, 10.486], [2.428, -14.015, 10.486], [-4.855, -11.679, 10.486], [-4.855, -7.008, 10.486], [-2.428, -4.672, 10.486], [0.0, -2.336, 10.486], [-2.428, -9.343, 10.486], [0.0, -7.008, 10.486], [-7.282, -4.672, 10.486], [2.428, -9.343, 10.486], [-7.282, -2.336, 8.729], [0.0, -14.015, 8.729], [-4.855, -4.672, 8.729], [-2.428, -2.336, 8.729], [0.0, 0.0, 8.729], [-4.855, -9.343, 8.729], [-2.428, -7.008, 8.729], [0.0, -4.672, 8.729], [-2.428, -11.679, 8.729], [0.0, -9.343, 8.729], [2.428, -7.008, 8.729], [2.428, -11.679, 8.729], [-2.428, -14.015, 7.0], [0.0, -11.679, 7.0], [-4.855, -2.336, 7.0], [2.428, -14.015, 7.0], [-4.855, -11.679, 7.0], [-4.855, -7.008, 7.0], [-2.428, -4.672, 7.0], [0.0, -2.336, 7.0], [-2.428, -9.343, 7.0], [0.0, -7.008, 7.0], [-7.282, -4.672, 7.0], [2.428, -9.343, 7.0]]}, "structure_after_dft": {"cell_A": [[-9.71, 0.0, 0.0], [4.855, -14.015, 0.0], [0.0, 0.0, 31.01]], "symbols": ["Mo", "S", "Se", "Mo", "S", "Se", "Mo", "S", "Se", "Mo", "S", "Se", "Mo", "S", "Se", "Mo", "S", "Se", "Mo", "S", "Se", "Mo", "S", "Se", "Mo", "S", "Se", "Mo", "S", "Se", "Mo", "S", "Se", "Mo", "S", "Se", "Mo", "S", "Se", "Mo", "S", "Se", "Mo", "S", "Se", "Bi", "Bi", "Bi", "Bi", "Bi", "Bi", "Bi", "Bi", "Bi", "Bi", "Bi", "Bi", "Pd", "Pd", "Pd", "Pd", "Pd", "Pd", "Pd", "Pd", "Pd", "Pd", "Pd", "Pd", "Bi", "Bi", "Bi", "Bi", "Bi", "Bi", "Bi", "Bi", "Bi", "Bi", "Bi", "Bi", "Bi", "Bi", "Bi", "Bi", "Bi", "Bi", "Bi", "Bi", "Bi", "Bi", "Bi", "Bi", "Pd", "Pd", "Pd", "Pd", "Pd", "Pd", "Pd", "Pd", "Pd", "Pd", "Pd", "Pd", "Bi", "Bi", "Bi", "Bi", "Bi", "Bi", "Bi", "Bi", "Bi", "Bi", "Bi", "Bi"], "positions_A": [[-7.343, -16.636, 22.367], [-7.343, -14.768, 23.887], [-7.342, -14.766, 20.666], [-8.962, -13.837, 22.364], [-8.957, -11.97, 23.887], [-8.969, -11.968, 20.666], [-10.579, -11.034, 22.374], [-10.575, -9.165, 23.896], [-10.59, -9.165, 20.681], [-12.198, -8.228, 22.381], [-12.198, -6.356, 23.898], [-12.199, -6.358, 20.686], [-4.106, -16.644, 22.37], [-4.11, -14.776, 23.894], [-4.1, -14.777, 20.678], [-5.723, -13.838, 22.365], [-5.729, -11.97, 23.888], [-5.715, -11.968, 20.668], [-7.343, -11.036, 22.358], [-7.343, -9.171, 23.884], [-7.342, -9.168, 20.66], [-8.961, -8.235, 22.364], [-8.96, -6.368, 23.889], [-8.965, -6.367, 20.669], [-10.578, -5.426, 22.371], [-10.58, -3.558, 23.892], [-10.58, -3.557, 20.674], [-0.87, -16.643, 22.37], [-0.866, -14.775, 23.893], [-0.876, -14.776, 20.677], [-2.488, -13.841, 22.378], [-2.487, -11.97, 23.899], [-2.489, -11.973, 20.69], [-4.106, -11.034, 22.376], [-4.11, -9.164, 23.898], [-4.097, -9.165, 20.684], [-5.725, -8.234, 22.365], [-5.726, -6.367, 23.89], [-5.719, -6.366, 20.67], [-7.343, -5.435, 22.365], [-7.343, -3.567, 23.89], [-7.343, -3.569, 20.674], [-4.107, -5.425, 22.372], [-4.105, -3.556, 23.893], [-4.105, -3.556, 20.674], [-7.266, -2.363, 17.127], [0.026, -14.0, 17.129], [-4.844, -4.669, 17.136], [-2.414, -2.294, 17.138], [0.005, 0.012, 17.118], [-4.853, -9.34, 17.11], [-2.409, -6.99, 17.097], [0.021, -4.682, 17.133], [-2.408, -11.68, 17.082], [0.031, -9.349, 17.122], [2.443, -7.038, 17.155], [2.442, -11.66, 17.149], [-7.263, -4.711, 15.386], [-4.831, -2.329, 15.386], [-4.879, -6.991, 15.372], [-2.416, -4.621, 15.387], [0.004, -2.34, 15.387], [-4.893, -11.679, 15.361], [-2.403, -9.33, 15.364], [0.055, -7.01, 15.371], [-7.261, -0.037, 15.379], [0.07, -11.68, 15.36], [2.434, -9.349, 15.355], [-2.422, 0.036, 15.369], [-7.27, -2.36, 13.646], [0.012, -14.016, 13.626], [-4.84, -4.662, 13.636], [-2.415, -2.311, 13.632], [0.015, -0.004, 13.636], [-4.839, -9.335, 13.632], [-2.413, -6.984, 13.658], [0.013, -4.671, 13.64], [-2.414, -11.688, 13.66], [0.012, -9.342, 13.62], [2.441, -7.015, 13.608], [2.443, -11.67, 13.59], [-2.428, -14.015, 10.711], [0.0, -11.679, 10.711], [-4.855, -2.336, 10.711], [2.428, -14.015, 10.711], [-4.855, -11.679, 10.711], [-4.855, -7.008, 10.711], [-2.428, -4.672, 10.711], [0.0, -2.336, 10.711], [-2.428, -9.343, 10.711], [0.0, -7.008, 10.711], [-7.282, -4.672, 10.711], [2.428, -9.343, 10.711], [-7.282, -2.336, 8.964], [0.0, -14.015, 8.964], [-4.855, -4.672, 8.964], [-2.428, -2.336, 8.964], [0.0, 0.0, 8.964], [-4.855, -9.343, 8.964], [-2.428, -7.008, 8.964], [0.0, -4.672, 8.964], [-2.428, -11.679, 8.964], [0.0, -9.343, 8.964], [2.428, -7.008, 8.964], [2.428, -11.679, 8.964], [-2.428, -14.015, 7.221], [0.0, -11.679, 7.221], [-4.855, -2.336, 7.221], [2.428, -14.015, 7.221], [-4.855, -11.679, 7.221], [-4.855, -7.008, 7.221], [-2.428, -4.672, 7.221], [0.0, -2.336, 7.221], [-2.428, -9.343, 7.221], [0.0, -7.008, 7.221], [-7.282, -4.672, 7.221], [2.428, -9.343, 7.221]]}}], "notes_on_the_results": {"notes": ["the sheet is polar, so its ionisation energy and affinity are those of the side that faces the contact; on the free sheet's far side the vacuum level differs from that side's by +0.74 eV, in r²SCAN"]}, "run_times": ["starting structure from the learned potential PET-MAD (117 atoms): 69 s on 16 vCPUs (AMD EPYC).", "r²SCAN+rVV10 relaxation in our DFT code (117 atoms): 723 s on 60 vCPUs (AMD EPYC).", "r²SCAN+rVV10 single point in our DFT code (117 atoms): 219 s on 60 vCPUs (AMD EPYC).", "r²SCAN+rVV10 single points on the whole and its two parts in our DFT code (117 atoms): 264 s on 60 vCPUs (Intel Xeon)."]}